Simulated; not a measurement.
{"material": "amorphous Ti₃₈Zr₃₀Nb₁₉Si₁₃ oxide", "nominal_atomic_percent": {"Nb": 6.14, "O": 67.69, "Si": 4.2, "Ti": 12.28, "Zr": 9.69}, "how_its_cells_were_made": "The learned potential PET-MAD-S 1.6 cooled 6 melts of about 99 atoms (starting temperature 3400 to 3900 K) at 76 to 86 K/ps, with its pressure corrected to DFT's, to 45% of their starting temperature, and then to 300 K in a few ps. VASP, in r²SCAN+rVV10 without spin, then relaxed each glass's atoms and volume at 0 K. Springs kept the hot anions from pairing. So fast a quench leaves more disorder than a real glass has, and the composition may really crystallise or unmix.", "cell": "Number 2 of 6. One cell's values scatter about the glass's.", "atoms_in_the_cell": {"Nb": 6, "O": 65, "Si": 4, "Ti": 12, "Zr": 9}, "structure": {"method": "A learned potential's quench, last relaxed in r²SCAN+rVV10 by our DFT code.", "cubic_cell_side_angstrom": 10.778, "positions_angstrom": {"Nb": [[0.39, 5.7, 5.33], [7.52, 1.45, 10.64], [6.21, 4.43, 1.71], [6.33, 1.42, 5.84], [7.09, 9.28, 2.73], [3.77, 3.26, 6.39]], "O": [[3.44, 4.02, 8.14], [1.94, 2.21, 9.87], [0.32, 8.99, 3.97], [0.51, 10.74, 0.19], [10.13, 5.31, 1.9], [9.57, 3.17, 3.36], [4.3, 8.12, 5.81], [7.76, 9.06, 7.34], [9.5, 5.58, 4.48], [1.9, 9.14, 5.94], [5.22, 6.29, 1.23], [4.9, 4.46, 2.99], [4.22, 1.68, 5.2], [0.0, 7.48, 6.2], [4.34, 0.78, 0.73], [9.06, 6.7, 7.97], [1.59, 5.53, 9.62], [4.57, 8.87, 8.4], [10.29, 4.02, 9.96], [6.54, 6.99, 6.97], [10.39, 0.83, 2.77], [3.75, 7.0, 10.16], [7.62, 8.1, 1.34], [4.48, 3.59, 0.19], [0.44, 0.5, 8.5], [8.29, 10.3, 3.67], [5.22, 5.32, 9.02], [6.75, 8.16, 4.29], [10.23, 6.69, 10.38], [2.23, 0.71, 2.06], [3.61, 4.7, 5.35], [6.7, 0.02, 9.62], [6.69, 2.78, 9.56], [2.56, 6.94, 7.61], [4.62, 9.05, 0.64], [7.26, 7.65, 9.55], [6.79, 2.61, 1.49], [7.64, 4.93, 2.81], [9.69, 9.39, 9.51], [0.47, 5.05, 7.02], [1.42, 1.16, 4.69], [7.07, 5.18, 0.08], [10.17, 10.06, 6.31], [2.4, 8.82, 1.7], [1.9, 6.65, 4.54], [9.13, 2.03, 0.86], [2.54, 10.21, 9.4], [1.12, 4.26, 4.25], [0.87, 3.09, 1.15], [5.45, 10.16, 2.86], [3.9, 7.16, 3.16], [7.03, 1.97, 4.26], [5.89, 10.39, 5.89], [1.07, 8.56, 8.72], [2.79, 3.16, 2.73], [3.22, 9.94, 3.92], [7.88, 1.21, 6.83], [4.25, 1.54, 8.94], [2.28, 5.86, 1.5], [8.95, 1.34, 9.31], [2.22, 2.19, 6.85], [10.14, 8.71, 1.33], [5.59, 2.94, 6.95], [3.21, 10.69, 7.11], [7.51, 0.12, 1.35]], "Si": [[0.62, 9.96, 9.53], [7.7, 7.53, 7.96], [9.21, 4.75, 3.1], [0.3, 8.98, 5.57]], "Ti": [[6.13, 8.5, 5.94], [3.83, 10.22, 1.97], [5.06, 3.37, 9.22], [2.88, 8.9, 7.81], [5.96, 6.45, 10.3], [3.48, 7.27, 1.21], [3.23, 5.82, 8.84], [3.1, 8.13, 4.5], [2.44, 1.19, 8.38], [2.85, 0.38, 5.31], [9.08, 8.1, 0.1], [0.34, 5.05, 0.36]], "Zr": [[0.85, 2.43, 3.2], [0.67, 9.95, 2.21], [10.65, 2.05, 10.28], [4.79, 10.31, 9.82], [8.4, 1.4, 2.78], [2.98, 2.33, 0.88], [3.0, 5.11, 3.37], [0.22, 6.64, 8.36], [8.99, 10.64, 7.79]]}}, "density": {"method": "The volume that VASP's r²SCAN+rVV10 gave after the learned potential's quench.", "known_error": "It was 4% from the measured density (root mean square) in 45 oxide glasses and dense films.", "g_per_cm3": 4.12}, "thermal_conductivity": {"method": "Calculated by the harmonic theory of Allen and Feldman, in r²SCAN+rVV10 without spin, by our plane-wave PAW DFT code. That relaxed the cell's atoms again at its volume, to 0.003 eV/Å, and found its force constants by perturbation theory, at 500 eV and Γ. They were interpolated to 4×4×4 wavevectors, with the long-ranged forces of the Born charges. A mode's diffusivity sums its couplings to the others by the heat flux, and we gave that sum's delta function a Gaussian's standard deviation of 1.3 meV, which is four spacings of the lower half of the modes. The modes have Bose–Einstein statistics, and the structure is frozen at every temperature. Anharmonicity, the long free paths of sound waves, any electrons' heat and a film's interfaces are left out.", "known_error": "It usually reads low, and it failed its check on films. For about 55 bulk oxide glasses at room temperature, it gave a median 0.8 of the measured value, and 0.65 to 1.1 for eight in ten. About a quarter of those were measured as diffusivities, which we multiplied by our own heat capacities. For 19 oxide and nitride films the median was 0.8 too, but that range was 0.5 to 1.6, and it predicted the changes between one laboratory's films no better than assuming none. In–Zn and In–Ga–Zn oxides read 0.45 to 0.75, and no oxide of Hf or Zr could be checked. Other temperatures are nearly unchecked, and the cold values can be much lower still, as Si₃N₄'s was at 100 K.", "at_300_k_w_per_m_k": 0.849, "along_x_y_and_z_at_300_k_w_per_m_k": [0.854, 0.816, 0.876], "by_temperature_w_per_m_k": {"100 K": 0.406, "150 K": 0.572, "200 K": 0.693, "250 K": 0.783, "300 K": 0.849, "400 K": 0.935, "500 K": 0.984, "600 K": 1.02}}, "dielectric_response": {"method": "Perturbation theory in r²SCAN+rVV10 by our DFT code, on a shifted 2×2×2 mesh, with the ions' part from the harmonic modes at Γ. One soft mode can dominate that part in a cell.", "known_error": "These weren't themselves checked against measurements. In 356 oxide cells both constants were a median 2% above those of a method in VASP, whose static constant erred by about 25% against measured oxides. That one was 1.6 to 1.8 times too high for five of nine films with much La or Zr, and only 0.4 to 0.6 of the four highest measured constants, those of Nb₂O₅, SrTa₂O₆, LaLuO₃ and a bismuth borate.", "electronic_dielectric_constant": 4.33, "static_dielectric_constant": 19.6, "mean_born_charges_e": {"Nb": 5.66, "O": -2.38, "Si": 3.87, "Ti": 4.81, "Zr": 5.31}}, "run_times": ["r²SCAN+rVV10 relaxation, perturbation theory with a field and Allen–Feldman sums in our DFT code (96 atoms): 429 s on 16 vCPUs (AMD EPYC)."]}